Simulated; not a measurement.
{"formula": "YCu2ZnGa", "space_group": "Imm2", "property": "electric field gradients and quadrupole couplings", "method": {"name": "r²SCAN", "program": "dft", "known_error": "In our tests on 74 crystals, 83 quadrupole couplings of various elements lay typically 10% from the measured ones, and within 25% four times in five, though small ones can be far off."}, "notes": ["The gradients are for atoms at rest. Vzz is the tensor's principal value of largest size. A coupling is the size of eQVzz/h, for the isotope's tabulated quadrupole moment Q (Stone, IAEA, INDC(NDS)-0833, 2021). A site's number counts its element's sites in the structure's order."], "caution": "Some of these results are doubtful; see the notes after them.", "structure": {"cell": {"a": 4.108, "b": 3.967, "c": 10.31}, "sites": [["Y", "2a", 0, 0, 0], ["Cu", "2a", 0, 0, 0.3894], ["Cu", "2b", 0, 0.5, 0.7569], ["Zn", "2b", 0, 0.5, 0.2559], ["Ga", "2a", 0, 0, 0.6185]], "relaxed_in": "r²SCAN", "starting_structure": "a calculated one from the Alexandria database"}, "values": {"sites": {"Y": {"Vzz_1e21_V_per_m2": 3.65, "asymmetry": 0.26}, "Cu1": {"Vzz_1e21_V_per_m2": 1.28, "asymmetry": 0.74, "Vzz_axis": "along b", "isotope": "63Cu", "quadrupole_coupling_size_MHz": 6.79, "highest_NQR_line_MHz": 3.69}, "Cu2": {"Vzz_1e21_V_per_m2": 1.84, "asymmetry": 0.29, "Vzz_axis": "along b", "isotope": "63Cu", "quadrupole_coupling_size_MHz": 9.81, "highest_NQR_line_MHz": 4.97}, "Zn": {"Vzz_1e21_V_per_m2": 1.4, "asymmetry": 0.89, "isotope": "67Zn", "quadrupole_coupling_size_MHz": 4.13, "highest_NQR_line_MHz": 1.11}, "Ga": {"Vzz_1e21_V_per_m2": -1.3, "asymmetry": 0.22, "isotope": "69Ga", "quadrupole_coupling_size_MHz": 5.36, "highest_NQR_line_MHz": 2.7}}}, "ground_state": {"method": "r²SCAN", "program": "dft", "energy_above_hull_meV_per_atom": 84, "magnetic_order": "none"}, "notes_on_the_results": {"notes": ["At Cu1, a coarser mesh of k-points changes the gradient by 10%.", "By Löwdin's projections, Cu1's d orbitals hold 9.74 electrons, and dxy + dx²−y² − (dxz + dyz)/2 − dz² is 0.00, with z along the axis of Vzz; Cu2's d orbitals hold 9.74 electrons, and dxy + dx²−y² − (dxz + dyz)/2 − dz² is +0.02, with z along the axis of Vzz. These counts move charge from anions to cations, so they compare only between sites with like neighbours, and to about 0.03 electron. A positive imbalance makes Vzz more positive, but uneven p orbitals, which aren't counted, often outweigh it.", "At Y, Zn and Ga, a coarser mesh of k-points may change the gradient by up to a quarter, or by 0.04 × 10²¹ V/m² where it is small.", "Where the asymmetry is near 1, Vzz's sign and axis say little."]}, "run_times": {"this_property": ["r²SCAN single point with electric field gradients (5 atoms, 5,400 k-points): 29 s on 16 vCPUs (AMD EPYC).", "r²SCAN single point with electric field gradients (5 atoms, 2,304 k-points): 81 s on 4 vCPUs (AMD EPYC).", "r²SCAN single point (5 atoms, 1,125 k-points): 53 s on 4 vCPUs (Intel Xeon).", "Together these used 17 vCPU-minutes."]}}